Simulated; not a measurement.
{"formula": "Au8In2Al", "space_group": "Immm", "property": "relaxed structure and formation energy", "method": {"name": "r²SCAN", "program": "dft", "known_error": "On alloys and other crystals with few anions or none in our tests, it missed measured formation enthalpies by 0.05 eV per atom and volumes by 1.5% on average. Its competing phases and elements may have used any of our builds. Put on one zero, their energies agreed within 0.13 meV per atom in nine of ten, but about one magnetic run in fifty ended in another state."}, "notes": ["DFT took every step of the relaxation. No distortion of lower symmetry was looked for, except any that an order of spins or orbitals brings, so the crystal may be unstable against one.", "The values with spin–orbit coupling rest on a further run, with no atom moved. All the others leave it out.", "The hull is built from a list of measured and predicted phases of these elements, in the same method. Most of those were relaxed by a learned potential and then loosely by DFT, which in a few left the potential's cell as it was.", "In our tests the cohesive energies of 22 transition metals missed by 0.4 eV per atom on average, and a compound carries its elements' errors in proportion.", "The states at the Fermi level are averaged over about 0.1 eV.", "A label such as Au1 counts that element's sites, in the structure's order.", "The formation energy is relative to fcc Au, tetragonal In and fcc Al.", "Our list of phases has no other structure of this formula, so none was compared."], "caution": "Some of these results are doubtful; see the notes after them.", "structure": {"cell": {"a": 4.501, "b": 6.744, "c": 13.467}, "sites": [["Au", "4g", 0, 0.2352, 0], ["Au", "4i", 0, 0, 0.1859], ["Au", "8l", 0, 0.2346, 0.3658], ["In", "4j", 0.5, 0, 0.3238], ["Al", "2b", 0, 0.5, 0.5]], "relaxed_in": "r²SCAN", "before_relaxation": {"source": "a calculated one from the Alexandria database", "space_group": "Immm", "cell": {"a": 4.564, "b": 6.744, "c": 13.653}, "sites": [["Au", "4g", 0, 0.2402, 0], ["Au", "4i", 0, 0, 0.1841], ["Au", "8l", 0, 0.2365, 0.365], ["In", "4j", 0.5, 0, 0.323], ["Al", "2b", 0, 0.5, 0.5]]}}, "values": {"formation_energy_eV_per_atom": -0.181, "energy_above_hull_meV_per_atom": 18, "cohesive_energy_eV_per_atom": 3.43, "band_gap_eV": 0.0, "states_at_fermi_level_per_eV_per_atom": 0.27, "unenhanced_sommerfeld_coefficient_mJ_per_K2_per_mol_of_atoms": 0.64, "density_g_per_cm3": 14.89, "volume_Å3_per_atom": 18.58, "magnetic_order": "none", "formation_energy_with_spin_orbit_eV_per_atom": -0.184, "band_gap_with_spin_orbit_eV": 0.0, "states_at_fermi_level_with_spin_orbit_per_eV_per_atom": 0.27, "dimensions_of_bonding": 3, "is_polar": false, "nearest_neighbours_Å": {"Au–Al": 2.54, "Au–In": 2.81, "Au–Au": 2.89}, "neighbours": {"Au1": "2 Al at 2.75 Å, 8 Au (7 at 2.89 to 3.17 and 1 at 3.57 Å) and 2 In at 2.97 Å", "Au2": "8 Au (2 at 2.89 and 6 at 2.96 Å), 4 In (2 at 2.92 and 2 at 3.37 Å) and 2 Al at 3.37 Å", "Au3": "1 Al at 2.54 Å, 3 In (2 at 2.81 and 1 at 3.12 Å) and 6 Au (3 at 2.89, 2 at 2.96 and 1 at 3.16 Å)", "In": "12 Au at 2.81 to 3.37 Å [anticuboctahedron]", "Al": "8 Au (4 at 2.54 and 4 at 2.75 Å) [distorted cube]"}, "lowest_mixture_of_other_formulas": [{"formula": "Au4Al", "space_group": "P2_13", "share_of_atoms": 0.455, "formation_energy_eV_per_atom": -0.212, "structure_is_from": "the Materials Project"}, {"formula": "Au10In3", "space_group": "P6_3/m", "share_of_atoms": 0.338, "formation_energy_eV_per_atom": -0.131, "structure_is_from": "the Materials Project"}, {"formula": "AuIn", "space_group": "Cmcm", "share_of_atoms": 0.208, "formation_energy_eV_per_atom": -0.28, "structure_is_from": "our own calculations"}], "energy_above_that_mixture_meV_per_atom": 18, "lower_form_from_a_second_start": {"space_group": "Immm", "cell": {"a": 4.341, "b": 7.384, "c": 12.977}, "sites": [["Au", "4g", 0, 0.2124, 0], ["Au", "4i", 0, 0, 0.1952], ["Au", "8l", 0, 0.2557, 0.3559], ["In", "4j", 0.5, 0, 0.351], ["Al", "2b", 0, 0.5, 0.5]]}}, "notes_on_the_results": {"notes": ["Started from a learned potential's guess instead, DFT relaxes the crystal into another form, with space group Immm and 18.91 Å³ per atom, which is 5 meV per atom lower.", "Neighbours in that form: Au1 has 2 Al at 2.68 Å, 2 In at 2.87 Å and 7 Au (4 at 2.87, 2 at 2.98 and 1 at 3.14 Å). Au2 has 8 Au (2 at 2.81, 4 at 2.90 and 2 at 2.98 Å) and 2 In at 2.97 Å. Au3 has 1 Al at 2.60 Å, 5 Au (1 at 2.81, 2 at 2.87 and 2 at 2.90 Å) and 3 In (2 at 2.88 and 1 at 3.23 Å). In has 10 Au at 2.87 to 3.23 Å. Al has 8 Au (4 at 2.60 and 4 at 2.68 Å) [distorted cube]. The shortest In–In distance is 3.87 Å.", "The other values and the later notes are of the crystal, and not of that form.", "The relaxed crystal is itself among the listed phases, one from Alexandria.", "No lower state came from starting with parallel spins."]}, "run_times": {"relaxation_and_ground_state": ["The learned potential PET-MAD, first guess at the structure, which DFT may not use (11 atoms): 12 s on 4 vCPUs (AMD EPYC).", "r²SCAN single point, 9 runs (11 atoms): from 6 s (144 k-points, light settings) to 21 s (160 k-points, spin-polarised, light settings) on 4 vCPUs, summing to 2.0 min.", "r²SCAN single point (11 atoms, 480 k-points): 12 s on 16 vCPUs (Intel Xeon).", "r²SCAN relaxation, 5 runs (11 atoms): from 11 s (64 k-points, 4 steps) to 52 s (480 k-points, 6 steps) on 4 vCPUs, summing to 2.7 min.", "r²SCAN single point with band energies (11 atoms, 192 k-points, bands at 171 k-points): 42 s on 4 vCPUs (AMD EPYC).", "r²SCAN single point with density of states (11 atoms, 135 k-points, 1,080-point k-mesh for the density of states): 44 s on 4 vCPUs (Intel Xeon Platinum 8488C).", "r²SCAN+SOC single point with density of states (11 atoms, 135 k-points, 1,080-point k-mesh for the density of states): 52 s on 16 vCPUs (AMD EPYC).", "Together these used 42 vCPU-minutes."]}}